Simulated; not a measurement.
{"formula": "Cd2Re2O7", "space_group": "Fd-3m", "property": "sound speeds, the Debye temperature, and rough estimates of the thermal conductivity", "method": {"name": "Christoffel's equation for sound, starting from the crystal as relaxed in LDA", "program": "dft", "in_general": "The elastic constants, from strained cells in the ground state's own method, give the speeds and the Debye temperature. Cahill's model gives the conductivity of a glass, and Slack's formula a rough one for the crystal, with no scattering calculated and the anharmonicity guessed from Poisson's ratio. In our test on 51 measured crystals, with r²SCAN's elastic constants, Slack's was typically off by a factor of 2.6, either way. The ground state's own program gives the stresses. Our own scripts fit the elastic constants to them, and apply the published formulas.", "caveats": ["The ground state's runs didn't search the filling of the open d or f shell, so a state of lower energy, perhaps with a gap, may have been missed."]}, "values": {"longitudinal_sound_speed_of_a_polycrystal_in_km/s": null, "shear_sound_speed_of_a_polycrystal_in_km/s": null, "Debye_mean_of_the_sound_speeds_in_km/s": null, "highest_sound_speed_in_any_direction_in_km/s": null, "lowest_sound_speed_in_any_direction_in_km/s": null, "acoustic_impedance_of_a_polycrystal_in_MRayl": null, "Debye_temperature_from_the_elastic_constants_in_K": null, "least_lattice_thermal_conductivity_at_300_K_by_Cahill's_model_in_W/(m_K)": null, "lattice_thermal_conductivity_at_300_K_by_Slack's_formula_in_W/(m_K)": null}, "structure": {"origin_choice": 2, "cell": {"a": 10.135}, "sites": [["Cd", "16c", 0, 0, 0], ["Re", "16d", 0.5, 0.5, 0.5], ["O", "8a", 0.125, 0.125, 0.125], ["O", "48f", 0.4348, 0.125, 0.125]], "relaxed_in": "LDA", "starting_structure": "a measured one from the Crystallography Open Database"}, "notes_on_the_results": {"notes": ["Sound, from the elastic constants by the DFT code's LDA: not settled. A strained cell lies 4.4 meV per atom lower than it would if its stress were linear in the strain, so the stresses give no reliable elastic constants. That can happen where a strain lets an open shell's orbitals or spins settle into another state, or where the crystal is near an instability."]}, "run_times": {"this_calculation": ["LDA relaxation in a fixed cell for the elastic constants, 5 runs (22 atoms, 10×10×10 k-mesh, spin-polarised): from 43 s (2 steps) to 11 min (10 steps) on 16 vCPUs, summing to 35 min.", "LDA single point for the elastic constants (22 atoms, 10×10×10 k-mesh, spin-polarised): 22 s on 16 vCPUs (Intel Xeon).", "Together these used 9.5 vCPU-hours."]}}